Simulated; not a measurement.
{"material": "amorphous SiO₂/largely crystalline HfO₂ with an oxide layer of Bi", "family": "dipole layers between amorphous silica and largely crystalline hafnia", "design": {"dopant": "Bi", "codopant": null, "share": 50}, "added_cations_1e14_per_cm2": {"Bi": 7.26}, "method": "Learned potentials made this structure. NEP89 quenched the two films, and PET-MAD relaxed them, and then, with every mass set to 25 u, melted the middle of the stack at 5000 K, held it at 3200 K for 4.5 ps, cooled it to 1400 K in 9 ps and then to 100 K, and relaxed it. r²SCAN at 500 eV (PAW, Γ point, dipole correction) then relaxed it for up to 12 steps, towards 0.12 eV/Å. Atoms tagged 0 stayed where the potentials put them, and those tagged 2 moved as one body. The undoped stacks' and crystalline oxides' values were calculated beforehand in the DFT code, with the same PAW files. A threshold shift is the vacuum step of a blank, which is the same stack with a layer of HfO₂, less this stack's.", "check_against_measurements": "This method missed its check: for six elements, differences between mean shifts were 0.32 V off, where 0.25 was allowed and predicting no change gives 0.44. That supports a large change's direction, and not its size. The other quantities are unchecked. No measured shift was compared for Bi.", "limits": "There is no silicon channel, gate metal or fixed charge, and the layer was put at the interface by hand. The potentials have no explicit long-range electrostatics. PET-MAD's energies favour large dipoles more than r²SCAN's do, so it probably exaggerates differences between layers. The slab's free faces can set its gap. The melt's height is fixed by an assumed volume for each oxide, which the added thickness mostly repeats.", "note": "This is one small glass. Its step scatters from glass to glass by 0.6 to 1.2 V, depending on the layer, so only the mean of many is a prediction. A state's shares are as the DFT code divides it among the atoms, and another division would give other shares.", "zero_of_the_shifts": "The blank only adds HfO₂ to HfO₂, which should shift nothing, yet its vacuum step lies 0.26 ± 0.05 V from that of the stack with no layer, for an unknown cause. So the zero of these shifts is unsure by about that much, and those from the blank were mostly more negative than the measured ones.", "threshold_shift_of_all_cells_V": {"mean": -0.673, "standard_error": 0.064, "cells": 128, "mean_from_the_stack_with_no_layer": -0.408}, "r2SCAN": {"vacuum_step_hafnia_less_silica_eV": -0.965, "slab_gap_eV": 3.583, "highest_filled_state_shares": {"O": 0.83, "Si": 0.02, "Hf": 0.02, "Bi": 0.14}, "lowest_empty_state_shares": {"O": 0.45, "Si": 0.02, "Hf": 0.05, "Bi": 0.48}, "threshold_shift_V": -0.497, "largest_force_left_eV_per_angstrom": 0.381, "dopants": {"Bi": {"effective_coordination_number": 3.66, "oxygen_bond_angstrom": 2.205, "share_of_its_oxygens_on_Si": 0.5, "share_of_its_oxygens_on_Hf": 0.54}}, "Si_O_Si_bridges": 41, "oxygens_on_one_Si": 14, "O_O_bonds": 0}, "structure_from_the_learned_potentials": {"cell_angstrom": [10.5, 10.5, 30.0], "elements": "O Si O O O O O O O O O O O Si Si Si O O Si Si O O O O Si Si O Si Si O Si O Si O O O O Si O Si Si O O O Si O O O O O Si O O O O O O O Si O Si O Si O O Si Si Si Si O O O Hf O O Hf Hf O O O O O O O O O O O O Hf O O O Hf O Hf O O O O O O Hf O Hf O O Hf Hf Hf O O Hf O O O Hf Hf O O O O Hf O Hf Hf O Hf O Hf O Hf O O Hf Hf O O O Hf O O O Hf Bi Bi O O O Bi O O O O O O Bi Bi Bi O Bi O O Bi", "tags": "01100111000100001100110111110001100100111000001010010110000111100011001111121122222111212221111211212221112211212222112211212122112221122211121211111111111111111111", "positions_angstrom": [[9.02, 7.674, 6.238], [3.325, 6.016, 17.479], [1.396, 7.309, 10.874], [6.569, 7.898, 8.848], [5.704, 0.952, 7.89], [2.418, 10.287, 14.801], [0.189, 5.062, 15.018], [2.294, 1.692, 10.032], [7.184, 9.766, 6.3], [5.627, 4.313, 5.672], [6.888, 3.154, 7.557], [7.914, 9.597, 16.882], [9.786, 10.264, 6.198], [10.114, 6.482, 6.576], [3.222, 9.884, 6.518], [6.782, 3.162, 5.929], [7.538, 8.623, 13.618], [7.159, 6.086, 20.067], [4.653, 4.762, 6.938], [9.652, 3.538, 6.213], [5.842, 6.187, 10.666], [9.093, 7.75, 10.398], [3.261, 10.345, 8.07], [5.7, 2.662, 9.959], [6.194, 5.827, 12.233], [2.459, 8.03, 9.854], [1.834, 9.528, 9.944], [10.363, 7.308, 11.391], [9.175, 4.836, 8.835], [6.327, 1.685, 5.438], [5.993, 0.391, 6.366], [6.908, 9.37, 10.657], [1.458, 0.891, 14.165], [0.166, 2.249, 6.071], [3.303, 5.57, 6.514], [10.333, 5.784, 12.132], [5.41, 5.811, 7.904], [2.508, 6.942, 6.93], [4.064, 8.303, 10.277], [5.207, 1.801, 11.262], [7.9, 8.58, 9.575], [2.224, 7.022, 8.523], [3.272, 8.268, 6.438], [9.987, 6.098, 8.168], [8.67, 9.215, 6.729], [1.891, 0.118, 5.897], [7.795, 5.872, 12.532], [4.352, 3.371, 7.774], [4.745, 0.36, 10.612], [10.084, 5.055, 5.766], [0.534, 0.724, 6.601], [9.892, 4.295, 10.148], [1.067, 7.062, 6.219], [1.646, 1.081, 12.544], [6.434, 1.588, 12.314], [8.748, 9.251, 8.35], [8.274, 3.358, 5.357], [9.363, 3.619, 7.796], [5.638, 2.512, 8.363], [3.849, 2.447, 11.918], [5.208, 9.347, 10.937], [5.164, 9.255, 12.545], [10.31, 4.132, 11.693], [4.597, 10.316, 5.798], [0.81, 0.624, 8.23], [6.348, 6.304, 9.104], [2.278, 2.213, 11.57], [5.873, 8.408, 13.737], [2.168, 0.381, 9.12], [7.698, 5.417, 9.099], [5.686, 4.346, 12.588], [1.41, 3.602, 11.753], [0.029, 2.175, 19.337], [1.597, 2.361, 14.869], [7.281, 3.604, 21.005], [1.965, 0.75, 24.21], [1.993, 9.591, 20.492], [8.95, 3.685, 18.96], [3.714, 7.149, 24.642], [3.714, 9.956, 24.583], [7.213, 9.958, 24.59], [7.216, 1.899, 24.641], [3.715, 4.707, 24.588], [2.914, 7.214, 16.452], [7.209, 9.099, 20.968], [3.778, 8.746, 21.047], [8.955, 4.753, 22.634], [5.748, 9.153, 18.606], [8.964, 7.474, 22.827], [8.964, 0.752, 24.213], [5.463, 10.001, 22.629], [3.573, 4.69, 16.471], [5.43, 8.896, 15.185], [5.217, 5.23, 20.316], [0.075, 6.0, 20.14], [1.965, 6.001, 24.215], [9.482, 6.207, 17.374], [0.124, 3.544, 20.986], [8.954, 10.002, 22.629], [9.086, 8.389, 19.017], [7.212, 4.709, 24.596], [5.464, 4.753, 22.634], [5.466, 0.752, 24.214], [10.235, 1.427, 17.464], [3.835, 2.218, 19.253], [3.47, 6.016, 20.693], [3.714, 1.897, 24.64], [0.215, 3.338, 23.115], [0.252, 7.231, 18.532], [9.619, 10.484, 16.316], [1.962, 4.749, 22.632], [7.035, 2.242, 17.344], [3.716, 8.587, 23.112], [1.965, 2.222, 22.823], [5.465, 7.474, 22.829], [1.962, 9.998, 22.627], [1.935, 4.804, 20.396], [7.174, 2.413, 19.326], [0.212, 9.956, 24.58], [0.216, 7.149, 24.64], [0.502, 0.51, 20.252], [4.266, 2.038, 17.368], [0.215, 8.586, 23.111], [3.343, 0.355, 19.682], [7.215, 3.342, 23.118], [8.804, 5.0, 20.557], [7.216, 7.15, 24.643], [3.715, 3.338, 23.114], [1.781, 8.523, 18.844], [9.095, 9.777, 20.523], [0.216, 1.898, 24.64], [8.963, 6.003, 24.218], [5.467, 2.224, 22.829], [5.48, 3.72, 18.937], [5.462, 3.596, 16.705], [5.466, 6.002, 24.218], [8.965, 2.226, 22.826], [0.214, 4.707, 24.586], [5.67, 1.288, 20.02], [5.346, 9.843, 20.406], [1.891, 3.036, 19.128], [1.965, 7.472, 22.825], [0.211, 8.639, 21.06], [7.214, 8.591, 23.115], [9.054, 6.74, 13.971], [9.149, 4.273, 16.631], [10.07, 8.199, 12.733], [5.535, 6.868, 13.317], [7.123, 4.764, 16.131], [7.19, 7.753, 18.002], [10.39, 0.332, 14.39], [5.532, 2.547, 15.034], [9.388, 3.197, 12.556], [7.928, 0.737, 14.847], [4.696, 6.123, 18.353], [1.965, 5.754, 18.412], [2.586, 9.285, 16.739], [6.137, 0.365, 16.15], [7.103, 3.185, 13.65], [8.6, 1.08, 19.771], [2.1, 4.361, 14.602], [3.735, 3.538, 20.904], [0.398, 8.991, 16.679], [8.578, 10.456, 12.992]]}, "structure_after_r2SCAN": {"cell_angstrom": [10.5, 10.5, 30.0], "elements": "O Si O O O O O O O O O O O Si Si Si O O Si Si O O O O Si Si O Si Si O Si O Si O O O O Si O Si Si O O O Si O O O O O Si O O O O O O O Si O Si O Si O O Si Si Si Si O O O Hf O O Hf Hf O O O O O O O O O O O O Hf O O O Hf O Hf O O O O O O Hf O Hf O O Hf Hf Hf O O Hf O O O Hf Hf O O O O Hf O Hf Hf O Hf O Hf O Hf O O Hf Hf O O O Hf O O O Hf Bi Bi O O O Bi O O O O O O Bi Bi Bi O Bi O O Bi", "tags": "01100111000100001100110111110001100100111000001010010110000111100011001111121122222111212221111211212221112211212222112211212122112221122211121211111111111111111111", "positions_angstrom": [[9.02, 7.674, 6.238], [2.734, 5.928, 17.293], [1.346, 7.301, 10.862], [6.569, 7.898, 8.848], [5.704, 0.952, 7.89], [2.123, 10.287, 14.671], [-0.068, 5.078, 14.813], [2.292, 1.718, 9.988], [7.184, 9.766, 6.3], [5.627, 4.313, 5.672], [6.888, 3.154, 7.557], [7.352, 9.916, 16.754], [9.786, 10.264, 6.198], [10.114, 6.482, 6.576], [3.222, 9.884, 6.518], [6.782, 3.162, 5.929], [7.446, 8.734, 13.672], [6.554, 5.898, 20.108], [4.653, 4.762, 6.938], [9.652, 3.538, 6.213], [5.89, 6.235, 10.664], [9.045, 7.758, 10.428], [3.261, 10.345, 8.07], [5.637, 2.65, 9.958], [6.213, 5.831, 12.218], [2.428, 8.019, 9.875], [1.831, 9.531, 9.943], [10.319, 7.263, 11.417], [9.175, 4.836, 8.835], [6.327, 1.685, 5.438], [5.993, 0.391, 6.366], [6.846, 9.364, 10.675], [1.172, 0.901, 14.036], [0.166, 2.249, 6.071], [3.303, 5.57, 6.514], [10.258, 5.72, 12.036], [5.41, 5.811, 7.904], [2.508, 6.942, 6.93], [4.025, 8.287, 10.343], [5.109, 1.827, 11.27], [7.875, 8.586, 9.586], [2.224, 7.022, 8.523], [3.272, 8.268, 6.438], [9.987, 6.098, 8.168], [8.67, 9.215, 6.729], [1.891, 0.118, 5.897], [7.763, 5.827, 12.727], [4.352, 3.371, 7.774], [4.684, 0.356, 10.663], [10.084, 5.055, 5.766], [0.534, 0.724, 6.601], [9.84, 4.192, 10.109], [1.067, 7.062, 6.219], [1.469, 1.043, 12.422], [6.344, 1.651, 12.322], [8.748, 9.251, 8.35], [8.274, 3.358, 5.357], [9.363, 3.619, 7.796], [5.638, 2.512, 8.363], [3.74, 2.435, 11.939], [5.143, 9.346, 11.008], [5.105, 9.29, 12.632], [10.18, 4.092, 11.666], [4.597, 10.316, 5.798], [0.81, 0.624, 8.23], [6.348, 6.304, 9.104], [2.178, 2.19, 11.537], [5.827, 8.353, 13.771], [2.168, 0.381, 9.12], [7.698, 5.417, 9.099], [5.663, 4.338, 12.423], [1.28, 3.556, 11.74], [-0.484, 2.054, 19.153], [1.332, 2.379, 14.711], [6.786, 3.359, 20.792], [1.404, 0.572, 23.98], [1.439, 9.474, 20.274], [8.396, 3.601, 18.712], [3.153, 6.971, 24.412], [3.153, 9.778, 24.352], [6.652, 9.78, 24.36], [6.654, 1.722, 24.41], [3.153, 4.529, 24.357], [2.398, 7.154, 16.283], [6.636, 8.966, 20.713], [3.22, 8.613, 20.808], [8.393, 4.575, 22.404], [5.027, 9.064, 18.275], [8.402, 7.297, 22.596], [8.402, 0.575, 23.982], [4.902, 9.823, 22.398], [2.975, 4.617, 16.24], [5.343, 8.561, 15.283], [4.673, 5.074, 20.178], [-0.503, 5.842, 19.982], [1.403, 5.823, 23.984], [9.117, 6.152, 17.137], [-0.419, 3.38, 20.762], [8.392, 9.824, 22.398], [8.526, 8.381, 18.706], [6.651, 4.531, 24.366], [4.902, 4.575, 22.403], [4.904, 0.574, 23.984], [9.771, 1.499, 17.223], [3.307, 2.078, 19.007], [2.925, 5.874, 20.506], [3.153, 1.719, 24.41], [-0.346, 3.16, 22.884], [-0.375, 7.196, 18.484], [9.117, 10.582, 16.089], [1.401, 4.571, 22.402], [6.547, 2.228, 17.096], [3.155, 8.409, 22.881], [1.404, 2.045, 22.592], [4.903, 7.296, 22.599], [1.4, 9.82, 22.397], [1.392, 4.669, 20.175], [6.64, 2.238, 19.13], [-0.349, 9.779, 24.35], [-0.346, 6.971, 24.41], [-0.045, 0.371, 20.026], [3.881, 1.988, 17.111], [-0.346, 8.408, 22.88], [2.759, 0.235, 19.41], [6.653, 3.165, 22.887], [8.224, 4.862, 20.383], [6.655, 6.973, 24.412], [3.154, 3.16, 22.884], [1.225, 8.405, 18.622], [8.524, 9.629, 20.255], [-0.345, 1.72, 24.409], [8.402, 5.825, 23.987], [4.906, 2.047, 22.598], [4.983, 3.57, 18.779], [4.944, 3.842, 16.661], [4.904, 5.824, 23.988], [8.403, 2.048, 22.596], [-0.348, 4.529, 24.355], [5.127, 1.114, 19.773], [4.801, 9.659, 20.136], [1.379, 2.906, 18.9], [1.403, 7.294, 22.594], [-0.35, 8.466, 20.792], [6.653, 8.414, 22.884], [9.101, 6.818, 14.141], [8.624, 4.225, 16.567], [10.09, 8.129, 12.766], [5.472, 6.861, 13.234], [6.617, 4.902, 16.322], [6.474, 8.034, 17.201], [10.086, 0.406, 14.22], [5.21, 2.839, 14.911], [9.204, 3.158, 12.487], [7.62, 0.956, 14.646], [4.168, 5.844, 18.081], [1.431, 5.641, 18.253], [2.033, 9.226, 16.597], [5.545, 0.832, 15.83], [7.031, 3.29, 13.624], [8.091, 0.955, 19.517], [1.82, 4.36, 14.34], [3.201, 3.378, 20.668], [-0.142, 9.047, 16.396], [8.293, 10.597, 12.837]]}, "run_times": ["melt and quench of 2 cells with the learned potential PET-MAD, 64 runs (164 atoms): 2,056 to 6,137 s each on 4 vCPUs (AMD EPYC, Intel Xeon).", "r²SCAN relaxation, 128 runs (164 atoms): 102 to 1,683 s each on 16 vCPUs (AMD EPYC, Intel Xeon).", "HSE06 single point, 4 runs (164 atoms): 392 to 1,036 s each on 16 vCPUs (AMD EPYC, Intel Xeon)."]}